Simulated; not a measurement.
{"material": "amorphous SiO₂/largely crystalline HfO₂ with an oxide layer of 75% Ti and 25% Tb", "family": "dipole layers between amorphous silica and largely crystalline hafnia", "design": {"dopant": "Tb", "codopant": "Ti", "share": 75}, "added_cations_1e14_per_cm2": {"Tb": 1.81, "Ti": 5.44}, "method": "Learned potentials made this structure. NEP89 quenched the two films, and PET-MAD relaxed them, and then, with every mass set to 25 u, melted the middle of the stack at 5000 K, held it at 3200 K for 4.5 ps, cooled it to 1400 K in 9 ps and then to 100 K, and relaxed it. r²SCAN in our DFT code at 500 eV (PAW, Γ point, dipole correction) then relaxed it for up to 12 steps, towards 0.12 eV/Å. Atoms tagged 0 stayed where the potentials put them, and those tagged 2 moved as one body. The undoped stacks' and crystalline oxides' values were calculated beforehand in our DFT code, with the same PAW files. A threshold shift is the vacuum step of a blank, which is the same stack with a layer of HfO₂, less this stack's. The learned potential is poor for open 4f shells, so it melted Y in place of Tb, and only the DFT relaxation tells the two apart. There Tb is trivalent, with its 4f electrons held in the core, so their levels are left out of the gap.", "check_against_measurements": "This method missed its check: for six elements, differences between mean shifts were 0.32 V off, where 0.25 was allowed and predicting no change gives 0.44. That supports a large change's direction, and not its size. The other quantities are unchecked. No measured shift was compared for Tb. Measured with Ti alone, in other stacks: about +0.25 V for 1 nm of its oxide (Maeng et al., Applied Physics Letters 96, 082905, 2010).", "limits": "There is no silicon channel, gate metal or fixed charge, and the layer was put at the interface by hand. The potentials have no explicit long-range electrostatics. PET-MAD's energies favour large dipoles more than r²SCAN's do, so it probably exaggerates differences between layers. The slab's free faces can set its gap. The melt's height is fixed by an assumed volume for each oxide, which the added thickness mostly repeats.", "note": "This is one small glass. Its step scatters from glass to glass by 0.6 to 1.2 V, depending on the layer, so only the mean of many is a prediction. A state's shares are as our DFT code divides it among the atoms, and another division would give other shares.", "caution": "Some of these results are doubtful; see the notes after them.", "zero_of_the_shifts": "The blank only adds HfO₂ to HfO₂, which should shift nothing, yet its vacuum step lies 0.26 ± 0.05 V from that of the stack with no layer, for an unknown cause. So the zero of these shifts is unsure by about that much, and those from the blank were mostly more negative than the measured ones. This layer's mean shift is negative from the blank and positive from the stack with no layer, so the calculation doesn't show which way it moves a threshold.", "threshold_shift_of_all_cells_V": {"mean": -0.127, "standard_error": 0.06, "cells": 128, "mean_from_the_stack_with_no_layer": 0.138}, "r2SCAN": {"vacuum_step_hafnia_less_silica_eV": -1.27, "slab_gap_eV": 2.918, "highest_filled_state_shares": {"O": 0.93, "Si": 0.0, "Hf": 0.07, "Tb": 0.0, "Ti": 0.0}, "lowest_empty_state_shares": {"O": 0.18, "Si": 0.0, "Hf": 0.04, "Tb": 0.0, "Ti": 0.78}, "threshold_shift_V": 0.243, "largest_force_left_eV_per_angstrom": 0.074, "dopants": {"Tb": {"effective_coordination_number": 5.87, "oxygen_bond_angstrom": 2.278, "share_of_its_oxygens_on_Si": 0.0, "share_of_its_oxygens_on_Hf": 0.67}, "Ti": {"effective_coordination_number": 4.54, "oxygen_bond_angstrom": 1.896, "share_of_its_oxygens_on_Si": 0.18, "share_of_its_oxygens_on_Hf": 0.55}}, "Si_O_Si_bridges": 45, "oxygens_on_one_Si": 6, "O_O_bonds": 0}, "structure_from_the_learned_potentials": {"cell_angstrom": [10.5, 10.5, 29.0], "elements": "O Si O Si O O O O O O Si O Si O O O O Si O Si O O O Si O O Si O O O O Si Si Si O O Si O Si O O O O O O O Si Si Si O Si O Si Si O Si O O O O Si O Si Si O O O O O O Si O O Hf O O O O O O O Hf O O Hf O O Hf Hf Hf Hf O O O O O Hf O O O O O Hf O Hf Hf Hf O Hf O Hf Hf O O O Hf O Hf Hf O O O O Hf O O O O O O Hf O O Hf O O Hf O O Hf Hf O O O O O O O O Tb O O Ti Ti Ti O O Ti O Ti O O O Tb O Ti O", "tags": "10001100010110110101101110011001111100011100111000100111100001000000010011211212221112221112221121211221212112211211211221221222211222112112221111111111111111111111111", "positions_angstrom": [[1.019, 3.268, 10.219], [8.499, 0.38, 6.45], [6.005, 5.307, 8.042], [9.253, 5.872, 6.985], [6.631, 2.168, 12.016], [6.893, 3.88, 10.045], [2.183, 1.842, 8.23], [8.112, 10.235, 7.893], [0.698, 2.908, 6.31], [6.44, 9.032, 9.566], [9.8, 2.844, 7.157], [9.029, 5.846, 10.752], [0.981, 1.905, 9.317], [5.594, 0.103, 7.423], [2.739, 3.731, 12.073], [9.085, 1.28, 11.363], [1.512, 9.627, 7.899], [7.331, 8.693, 10.924], [10.091, 1.973, 8.494], [9.601, 7.078, 9.851], [4.324, 3.834, 9.727], [7.318, 10.379, 5.438], [6.863, 1.081, 9.692], [3.821, 4.495, 11.12], [3.332, 2.216, 18.734], [7.854, 5.862, 6.152], [1.434, 7.113, 6.135], [0.271, 9.911, 12.565], [2.868, 8.346, 9.838], [1.994, 0.681, 5.87], [9.397, 4.352, 7.523], [0.204, 9.116, 14.002], [0.093, 0.778, 11.748], [1.16, 3.424, 11.829], [9.163, 6.222, 13.599], [7.262, 10.069, 11.805], [5.011, 2.874, 6.235], [5.503, 6.865, 5.934], [4.252, 7.87, 5.942], [7.028, 7.598, 12.074], [0.912, 7.636, 13.973], [0.932, 0.661, 10.351], [9.069, 6.907, 8.248], [4.816, 9.271, 5.226], [0.68, 7.129, 10.355], [3.056, 5.816, 10.598], [6.623, 3.747, 11.647], [2.5, 8.381, 8.291], [2.096, 2.129, 6.626], [8.59, 2.023, 6.427], [2.264, 7.215, 10.83], [5.71, 4.23, 5.654], [5.738, 3.947, 8.918], [9.159, 5.286, 12.26], [7.856, 4.351, 12.491], [7.478, 1.045, 11.208], [0.163, 4.596, 12.395], [1.685, 7.072, 7.755], [0.053, 6.23, 6.017], [9.991, 10.393, 6.144], [1.025, 9.971, 6.369], [5.212, 4.499, 12.028], [6.66, 10.376, 8.605], [6.28, 5.552, 6.441], [3.852, 8.416, 7.409], [5.303, 1.534, 5.353], [3.381, 3.003, 6.201], [5.571, 2.79, 7.779], [1.128, 8.597, 5.541], [0.766, 2.033, 12.566], [5.718, 0.02, 5.8], [2.946, 6.941, 5.45], [0.81, 5.117, 20.057], [8.079, 1.159, 18.031], [6.315, 9.287, 21.954], [6.375, 4.974, 18.101], [2.852, 5.943, 18.738], [6.312, 4.041, 21.955], [1.701, 4.127, 17.606], [8.065, 3.714, 23.766], [8.065, 8.966, 23.767], [4.563, 5.155, 22.249], [4.423, 0.126, 16.204], [1.15, 10.146, 20.133], [9.753, 3.636, 19.721], [9.814, 9.289, 21.95], [1.071, 1.272, 23.714], [8.063, 10.404, 22.24], [4.826, 6.378, 18.756], [4.674, 0.814, 18.111], [7.544, 7.885, 14.048], [9.817, 1.314, 21.759], [4.565, 1.272, 23.713], [2.811, 4.042, 21.956], [2.198, 5.478, 14.594], [9.712, 10.375, 18.214], [4.565, 10.402, 22.241], [4.53, 10.367, 19.998], [1.062, 3.712, 23.774], [9.9, 2.481, 17.967], [6.792, 7.296, 18.79], [6.314, 6.565, 21.764], [2.813, 7.818, 23.345], [3.943, 3.697, 15.817], [2.813, 2.566, 23.341], [2.627, 3.946, 19.532], [9.814, 2.568, 23.342], [1.221, 7.882, 19.196], [0.758, 6.162, 18.253], [1.06, 8.966, 23.768], [1.064, 5.153, 22.248], [9.919, 8.982, 19.587], [8.057, 4.824, 20.187], [2.816, 1.319, 21.753], [8.142, 2.102, 16.291], [2.94, 8.877, 19.605], [4.56, 3.712, 23.769], [6.2, 8.979, 19.675], [5.071, 8.393, 16.034], [9.817, 4.037, 21.954], [8.057, 1.276, 23.711], [9.364, 7.35, 18.446], [1.07, 6.525, 23.717], [1.063, 10.405, 22.24], [8.063, 9.644, 20.189], [2.818, 6.568, 21.761], [2.812, 9.293, 21.959], [9.814, 6.564, 21.764], [8.066, 6.524, 23.719], [8.11, 2.329, 19.712], [6.487, 3.649, 19.683], [6.312, 1.315, 21.755], [4.565, 8.962, 23.767], [6.315, 7.816, 23.345], [4.533, 7.768, 20.297], [4.649, 6.478, 16.789], [9.814, 7.821, 23.343], [4.624, 4.597, 20.06], [6.558, 10.241, 18.082], [6.312, 2.567, 23.339], [8.066, 5.154, 22.246], [4.564, 6.522, 23.723], [2.49, 10.085, 17.834], [0.987, 9.991, 15.108], [0.167, 3.977, 15.304], [1.055, 2.71, 20.035], [2.762, 7.596, 12.314], [7.185, 7.151, 16.084], [4.819, 6.732, 14.323], [1.142, 1.244, 18.47], [6.052, 2.237, 18.275], [8.852, 8.422, 10.356], [0.351, 5.897, 14.69], [2.202, 3.573, 15.936], [9.234, 3.578, 16.454], [0.31, 6.533, 16.307], [6.244, 9.149, 14.651], [2.557, 10.376, 16.0], [3.198, 8.576, 15.257], [3.039, 7.11, 14.054], [2.027, 1.703, 16.179], [9.493, 4.891, 18.024], [7.965, 4.819, 16.082], [5.686, 5.007, 15.708], [9.137, 8.941, 14.315], [7.955, 6.299, 17.624], [4.52, 8.601, 18.086]]}, "structure_after_r2SCAN": {"cell_angstrom": [10.5, 10.5, 29.0], "elements": "O Si O Si O O O O O O Si O Si O O O O Si O Si O O O Si O O Si O O O O Si Si Si O O Si O Si O O O O O O O Si Si Si O Si O Si Si O Si O O O O Si O Si Si O O O O O O Si O O Hf O O O O O O O Hf O O Hf O O Hf Hf Hf Hf O O O O O Hf O O O O O Hf O Hf Hf Hf O Hf O Hf Hf O O O Hf O Hf Hf O O O O Hf O O O O O O Hf O O Hf O O Hf O O Hf Hf O O O O O O O O Tb O O Ti Ti Ti O O Ti O Ti O O O Tb O Ti O", "tags": "10001100010110110101101110011001111100011100111000100111100001000000010011211212221112221112221121211221212112211211211221221222211222112112221111111111111111111111111", "positions_angstrom": [[1.066, 3.292, 10.173], [8.499, 0.38, 6.45], [6.005, 5.307, 8.042], [9.253, 5.872, 6.985], [6.479, 2.164, 12.026], [6.853, 3.845, 10.071], [2.183, 1.842, 8.23], [8.112, 10.235, 7.893], [0.698, 2.908, 6.31], [6.368, 9.044, 9.521], [9.8, 2.844, 7.157], [8.926, 5.746, 10.607], [0.978, 1.912, 9.31], [5.594, 0.103, 7.423], [2.712, 3.779, 12.078], [8.943, 1.491, 11.268], [1.512, 9.627, 7.899], [7.186, 8.698, 10.9], [10.091, 1.973, 8.494], [9.506, 7.052, 9.842], [4.303, 3.977, 9.728], [7.318, 10.379, 5.438], [6.781, 1.088, 9.677], [3.802, 4.585, 11.154], [2.377, 2.991, 18.612], [7.854, 5.862, 6.152], [1.434, 7.113, 6.135], [-0.185, 10.103, 12.553], [2.814, 8.358, 9.846], [1.994, 0.681, 5.87], [9.397, 4.352, 7.523], [-0.424, 9.427, 14.007], [-0.089, 0.932, 11.698], [1.138, 3.487, 11.782], [9.018, 6.429, 13.262], [7.228, 10.097, 11.782], [5.011, 2.874, 6.235], [5.503, 6.865, 5.934], [4.252, 7.87, 5.942], [6.587, 7.711, 12.013], [0.49, 8.088, 14.022], [0.831, 0.695, 10.368], [9.069, 6.907, 8.248], [4.816, 9.271, 5.226], [0.579, 7.135, 10.313], [3.019, 5.941, 10.777], [6.57, 3.746, 11.678], [2.5, 8.381, 8.291], [2.096, 2.129, 6.626], [8.59, 2.023, 6.427], [2.123, 7.294, 10.853], [5.71, 4.23, 5.654], [5.738, 3.947, 8.918], [9.099, 5.278, 12.139], [7.862, 4.285, 12.467], [7.37, 1.096, 11.194], [0.115, 4.645, 12.279], [1.685, 7.072, 7.755], [0.053, 6.23, 6.017], [9.991, 10.393, 6.144], [1.025, 9.971, 6.369], [5.191, 4.554, 12.059], [6.66, 10.376, 8.605], [6.28, 5.552, 6.441], [3.852, 8.416, 7.409], [5.303, 1.534, 5.353], [3.381, 3.003, 6.201], [5.571, 2.79, 7.779], [1.128, 8.597, 5.541], [0.68, 2.117, 12.527], [5.718, 0.02, 5.8], [2.946, 6.941, 5.45], [-0.147, 5.917, 19.863], [7.094, 1.958, 17.839], [5.314, 10.191, 21.726], [5.415, 5.741, 17.882], [1.871, 6.708, 18.449], [5.312, 4.944, 21.728], [0.779, 4.742, 17.47], [7.065, 4.618, 23.538], [7.064, 9.869, 23.539], [3.562, 6.058, 22.021], [3.616, 0.908, 16.019], [0.15, 10.994, 19.907], [8.778, 4.405, 19.547], [8.813, 10.192, 21.723], [0.071, 2.176, 23.486], [7.063, 11.307, 22.013], [3.822, 7.188, 18.456], [3.689, 1.648, 17.917], [6.709, 8.422, 13.936], [8.816, 2.217, 21.532], [3.565, 2.176, 23.485], [1.81, 4.945, 21.728], [1.656, 5.932, 14.705], [8.736, 11.164, 17.973], [3.565, 11.306, 22.014], [3.592, 11.18, 19.783], [0.061, 4.616, 23.546], [8.891, 3.246, 17.778], [5.817, 8.07, 18.626], [5.314, 7.468, 21.536], [1.813, 8.722, 23.118], [3.239, 4.22, 16.038], [1.813, 3.469, 23.113], [1.66, 4.724, 19.372], [8.814, 3.471, 23.114], [0.26, 8.735, 18.946], [-0.202, 6.976, 18.089], [0.059, 9.869, 23.54], [0.063, 6.056, 22.02], [8.946, 9.838, 19.384], [7.067, 5.659, 19.963], [1.816, 2.222, 21.526], [7.115, 2.968, 16.128], [1.968, 9.692, 19.428], [3.559, 4.616, 23.542], [5.21, 9.751, 19.487], [4.501, 9.393, 16.031], [8.816, 4.941, 21.727], [7.056, 2.179, 23.483], [8.413, 8.139, 18.316], [0.07, 7.428, 23.49], [0.062, 11.308, 22.013], [7.061, 10.546, 19.936], [1.818, 7.472, 21.534], [1.812, 10.196, 21.731], [8.813, 7.468, 21.536], [7.065, 7.428, 23.491], [7.137, 3.145, 19.527], [5.509, 4.47, 19.507], [5.312, 2.218, 21.527], [3.565, 9.865, 23.539], [5.314, 8.72, 23.118], [3.539, 8.54, 20.087], [3.82, 7.352, 16.467], [8.814, 8.724, 23.115], [3.646, 5.433, 19.844], [5.57, 10.906, 17.739], [5.311, 3.47, 23.111], [7.065, 6.058, 22.018], [3.564, 7.425, 23.495], [1.656, 10.9, 17.663], [0.174, 10.414, 15.146], [-0.632, 4.569, 15.222], [0.068, 3.491, 19.83], [2.316, 7.844, 12.339], [6.362, 8.043, 16.043], [4.375, 7.136, 14.026], [0.199, 2.058, 18.186], [5.126, 2.964, 18.165], [8.704, 8.331, 10.424], [-0.199, 6.418, 14.622], [1.497, 4.241, 15.874], [8.334, 4.371, 16.263], [-0.584, 7.183, 16.166], [5.535, 9.84, 14.368], [1.755, 11.051, 15.804], [2.713, 9.299, 15.002], [2.62, 7.626, 14.11], [1.207, 2.341, 15.932], [8.543, 5.653, 17.855], [7.136, 5.701, 15.835], [4.884, 5.611, 15.602], [8.513, 9.118, 14.227], [7.05, 7.084, 17.512], [3.537, 9.339, 17.933]]}, "notes_on_the_results": {"known_limit": "Where our DFT code holds a lanthanide's 4f shell in the core, it uses pslibrary's PAW files with an added f projector. That projector was set by agreement with VASP, so a repeat in VASP isn't wholly independent. "}, "run_times": ["melt and quench of 2 cells with the learned potential PET-MAD, 64 runs (167 atoms): 2,082 to 5,155 s each on 4 vCPUs (AMD EPYC, Intel Xeon).", "r²SCAN relaxation in our DFT code, 128 runs (167 atoms): 120 to 1,335 s each on 16 vCPUs (AMD EPYC, Intel Xeon).", "HSE06 single point in our DFT code, 4 runs (167 atoms): 457 to 1,070 s each on 16 vCPUs (AMD EPYC, Intel Xeon)."]}